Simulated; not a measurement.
{"formula": "Y3Ag4SnS8", "space_group": "R-3m", "property": "relaxed structure and formation energy", "method": {"name": "r²SCAN", "program": "dft", "known_error": "On compounds other than oxides and halides in our tests, it missed measured formation enthalpies by 0.06 eV per atom and volumes by 1.6% on average. Its competing phases and elements may have used any of our builds. Put on one zero, their energies agreed within 0.13 meV per atom in nine of ten, but about one magnetic run in fifty ended in another state."}, "notes": ["A learned potential took the relaxation's first steps, and DFT finished it. No distortion of lower symmetry was looked for, except any that an order of spins or orbitals brings, so the crystal may be unstable against one.", "The values with spin–orbit coupling rest on a further run, with no atom moved. All the others leave it out.", "The hull is built from a list of measured and predicted phases of these elements, in the same method. Most of those were relaxed by a learned potential and then loosely by DFT, which in a few left the potential's cell as it was.", "In our tests the cohesive energies of 22 transition metals missed by 0.4 eV per atom on average, and a compound carries its elements' errors in proportion.", "The states at the Fermi level are averaged over about 0.1 eV.", "A label such as Ag1 counts that element's sites, in the structure's order.", "The formation energy is relative to fcc Ag, hcp Y (ferromagnetic in r²SCAN, unlike the real metal; the moments lower that metal by about 40 meV per Y atom), grey Sn and orthorhombic S₈.", "Our list of phases has no other structure of this formula, so none was compared."], "values": {"formation_energy_eV_per_atom": -1.224, "energy_above_hull_meV_per_atom": 43, "cohesive_energy_eV_per_atom": 4.39, "band_gap_eV": 0.0, "states_at_fermi_level_per_eV_per_atom": 0.09, "unenhanced_sommerfeld_coefficient_mJ_per_K2_per_mol_of_atoms": 0.22, "density_g_per_cm3": 5.25, "volume_Å3_per_atom": 21.22, "magnetic_order": "none", "formation_energy_with_spin_orbit_eV_per_atom": -1.22, "band_gap_with_spin_orbit_eV": 0.0, "states_at_fermi_level_with_spin_orbit_per_eV_per_atom": 0.09, "dimensions_of_bonding": 3, "is_polar": false, "nearest_neighbours_Å": {"Sn–S": 2.73, "Y–S": 2.74, "Ag–S": 2.79}, "neighbours": {"Ag1": "6 S at 2.81 Å [AgS₆ octahedron]", "Ag2": "6 S (4 at 2.79 and 2 at 2.81 Å) [AgS₆ octahedron]", "Y": "6 S (2 at 2.74 and 4 at 2.75 Å) [YS₆ octahedron, angles 86 to 94°]", "Sn": "6 S at 2.73 Å [SnS₆ octahedron]", "S1": "3 Y at 2.74 Å and 3 Ag at 2.81 Å", "S2": "1 Sn at 2.73 Å, 2 Y at 2.75 Å and 3 Ag (2 at 2.79 and 1 at 2.81 Å)"}, "shortest_distances_of_other_pairs_Å": {"Ag–Y": 3.85, "Ag–Sn": 3.85, "Ag–Ag": 3.98, "Y–Y": 3.98, "Y–Sn": 3.98}, "lowest_mixture_of_other_formulas": [{"formula": "YAgS2", "space_group": "Pnma", "share_of_atoms": 0.75, "formation_energy_eV_per_atom": -1.566, "structure_is_by_analogy": true}, {"formula": "SnS2", "space_group": "P-3m1", "share_of_atoms": 0.188, "formation_energy_eV_per_atom": -0.492, "structure_is_from": "the Materials Project"}, {"formula": "Ag", "share_of_atoms": 0.062}], "energy_above_that_mixture_meV_per_atom": 43}, "structure": {"cell": {"a": 7.967, "c": 18.53}, "sites": [["Ag", "3a", 0, 0, 0], ["Ag", "9e", 0.5, 0, 0], ["Y", "9d", 0.5, 0, 0.5], ["Sn", "3b", 0, 0, 0.5], ["S", "6c", 0, 0, 0.2466], ["S", "18h", 0.1655, 0.8345, 0.581]], "relaxed_in": "r²SCAN", "before_relaxation": {"source": "a calculated one from the Alexandria database", "space_group": "R-3m", "cell": {"a": 8.015, "c": 18.536}, "sites": [["Ag", "3a", 0, 0, 0], ["Ag", "9e", 0.5, 0, 0], ["Y", "9d", 0.5, 0, 0.5], ["Sn", "3b", 0, 0, 0.5], ["S", "6c", 0, 0, 0.2466], ["S", "18h", 0.1659, 0.8341, 0.5812]]}}, "notes_on_the_results": {"notes": ["Through its 6 S, Ag1 shares edges with 6 Ag and 6 Y, and corners with 6 Sn. Through its 6 S, Ag2 shares edges with 6 Ag, 4 Y and 2 Sn, and corners with 6 Y. Through its 6 S, Y shares edges with 6 Ag, 4 Y and 2 Sn, and corners with 6 Ag. Through its 6 S, Sn shares edges with 6 Ag and 6 Y, and corners with 6 Ag.", "No lower state came from starting with parallel spins.", "Its Fermi level lies about 0.7 eV below a gap of about 1.0 eV, with 1 hole between them for every 16 atoms."]}, "run_times": {"relaxation_and_ground_state": ["The learned potential PET-MAD, first guess at the structure, which DFT may not use (16 atoms): 14 s on 4 vCPUs (Intel Xeon).", "r²SCAN single point, 4 runs (16 atoms): from 10 s (3×3×3 k-mesh, spin-polarised) to 21 s (98 k-points, spin-polarised, light settings) on 4 vCPUs (AMD EPYC), summing to 57 s.", "r²SCAN single point (16 atoms, 9×9×9 k-mesh): 14 s on 16 vCPUs (AMD EPYC).", "r²SCAN relaxation (16 atoms, 5×5×5 k-mesh, 4 steps): 7 s on 16 vCPUs (AMD EPYC).", "r²SCAN single point with band energies (16 atoms, 5×5×5 k-mesh, bands at 91 k-points): 14 s on 16 vCPUs (AMD EPYC).", "r²SCAN single point with density of states (16 atoms, 4×4×4 k-mesh, 8×8×8 k-mesh for the density of states): 12 s on 16 vCPUs (AMD EPYC).", "r²SCAN+SOC single point with density of states (16 atoms, 4×4×4 k-mesh, 8×8×8 k-mesh for the density of states): 27 s on 16 vCPUs (AMD EPYC).", "Together these used 24 vCPU-minutes."]}}